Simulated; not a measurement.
{"formula": "PbBiO(AsO4)", "space_group": "C2/m", "property": "spin–orbit splittings at the band edges", "method": {"name": "r²SCAN with spin–orbit coupling", "program": "dft", "known_error": "In our tests on 11 semiconductors with no atom heavier than tellurium, r²SCAN's split-off energies were typically 5% under the measured ones (in Carrier and Wei, arXiv:cond-mat/0403409), while its gaps are usually too narrow, and its spin splittings have had only one test against measurement (Sakano et al., arXiv:1205.3005)."}, "notes": ["The bands, and so the gap, were made self-consistent with spin–orbit coupling, with no atom moved.", "The crystal has an inversion, which with time reversal keeps every level twofold, so no band's spins are split.", "Coordinates of k are in the reciprocal axes of the conventional cell.", "The remaining notes are on the crystal's structure and ground state.", "A real form can lie above another if it is made at high pressure or temperature. DFT can also misrank two forms, as r²SCAN puts rutile above anatase, and hcp Co above bcc.", "With spin–orbit coupling a gap in r²SCAN is usually too narrow, so it needn't be nearer the real one than the gap without."], "values": {"r²SCAN_gap_without_the_coupling_eV": 2.99, "r²SCAN_gap_with_the_coupling_eV": 2.77, "valence_top_at": "near k = (1, 0.25, −0.5)", "conduction_bottom_at": "zone-boundary point k = (1, 0, −0.5)", "valence_spin_splitting_meV": 0, "valence_spin_splitting_coefficient_α_eV_Å": 0, "conduction_spin_splitting_meV": 0, "conduction_spin_splitting_coefficient_α_eV_Å": 0}, "structure": {"cell": {"a": 13.301, "b": 5.531, "c": 7.086, "beta": 112.44}, "sites": [["Pb", "4i", 0.1618, 0, 0.1241], ["Bi", "4i", 0.486, 0, 0.746], ["As", "4i", 0.1623, 0, 0.6509], ["O", "4g", 0, 0.2651, 0], ["O", "4i", 0.0863, 0, 0.3991], ["O", "4i", 0.2972, 0, 0.697], ["O", "8j", 0.1401, 0.247, 0.7729]], "relaxed_in": "r²SCAN", "starting_structure": "a calculated one from the Materials Project"}, "ground_state": {"method": "r²SCAN", "program": "dft", "energy_above_hull_meV_per_atom": 14, "magnetic_order": "none"}, "notes_on_the_results": {"notes": ["Without the coupling, neither edge is a threefold level that lies clear of the other bands, so no split-off energy is given.", "The remaining notes are on the crystal's structure and ground state.", "The crystal lies 14 meV per atom above another structure of this formula, one from OQMD in space group P-1.", "Without spin–orbit coupling, a wide gap in r²SCAN of an oxide of Bi is typically within about 10% of the measured edge of absorption."]}, "run_times": {"this_property": ["r²SCAN+SOC single point with band energies (16 atoms, 48 k-points, with a search for the band edges over many further k-points): 18 s on 16 vCPUs (AMD EPYC)."]}}